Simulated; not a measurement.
{"formula": "C6Cl10", "space_group": "P2_1/c", "property": "Bader charges", "method": {"name": "r²SCAN+rVV10, with Bader's analysis of the density", "program": "our DFT code", "known_error": "In our tests on over 100 crystals, our DFT code's and VASP's mean charges of an element differed by 0.01 e in the median, and by about 0.3 e at most, in perchlorates, where our DFT code's match a calculation with all the electrons."}, "notes": ["Sites are numbered by element in the order of the structure's list, and are given only where an element's atoms differ by 0.05 e or more.", "A Bader charge is not an oxidation state: in a salt it's usually smaller, and in an alloy it also counts how the atoms share the space.", "Our own script averages the atoms' charges, and gives any maximum of the density on a bond between two like atoms of a non-metal or metalloid to those atoms.", "The remaining notes are on the crystal's structure and ground state.", "In a crystal of molecules, the gap in r²SCAN+rVV10 was typically 35 to 45% narrower than by G₀W₀ in our tests."], "values": {"mean_charges_e": {"C": 0.25, "Cl": -0.15}, "charges_of_unlike_sites_e": {"C1": 0.25, "C2": 0.19, "C3": 0.31, "C4": 0.31, "C5": 0.25, "C6": 0.19, "Cl1": -0.11, "Cl2": -0.13, "Cl3": -0.19, "Cl4": -0.17, "Cl5": -0.12, "Cl6": -0.16, "Cl7": -0.16, "Cl8": -0.17, "Cl9": -0.13, "Cl10": -0.15}, "mean_basin_volumes_Å3": {"C": 7.7, "Cl": 27.2}}, "structure": {"cell": {"a": 12.722, "b": 6.598, "c": 15.283, "beta": 94.29}, "sites": [["C", "4e", 0.103, 0.1475, 0.1561], ["C", "4e", 0.2032, 0.1804, 0.1354], ["C", "4e", 0.2407, 0.2115, 0.5548], ["C", "4e", 0.259, 0.5262, 0.0699], ["C", "4e", 0.3294, 0.5858, 0.2311], ["C", "4e", 0.3429, 0.5738, 0.1442], ["Cl", "4e", 0.01, 0.7127, 0.4042], ["Cl", "4e", 0.0775, 0.0286, 0.252], ["Cl", "4e", 0.1348, 0.6384, 0.0902], ["Cl", "4e", 0.1527, 0.2485, 0.46], ["Cl", "4e", 0.2156, 0.5472, 0.2806], ["Cl", "4e", 0.2947, 0.637, 0.9696], ["Cl", "4e", 0.3021, 0.0951, 0.2095], ["Cl", "4e", 0.3641, 0.1821, 0.0272], ["Cl", "4e", 0.4324, 0.6436, 0.3055], ["Cl", "4e", 0.4681, 0.6168, 0.1127]], "relaxed_in": "r²SCAN+rVV10", "starting_structure": "a measured one from the Crystallography Open Database"}, "ground_state": {"method": "r²SCAN+rVV10", "program": "our DFT code", "energy_above_hull_meV_per_atom": 161, "magnetic_order": "none"}, "run_times": {"this_property": ["Our DFT code, r²SCAN+rVV10 single point with Bader charges (64 atoms, 36 k-points): 66 s on 16 vCPUs (Intel Xeon)."]}}